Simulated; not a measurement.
{"formula": "Ag4Au7Al", "space_group": "P-3m1", "property": "electric field gradients and quadrupole couplings", "method": {"name": "r²SCAN", "program": "dft", "known_error": "In our tests on 74 crystals, 83 quadrupole couplings of various elements lay typically 10% from the measured ones, and within 25% four times in five, though small ones can be far off."}, "notes": ["Spin–orbit coupling is left out, which can move the gradients at and beside Au. In our tests it moved some heavy elements' by next to nothing, and Bi's in Bi₂Se₃ by over half."], "caution": "Some of these results are doubtful; see the notes after them.", "values": {"sites": null}, "structure": {"cell": {"a": 2.938, "c": 27.701}, "sites": [["Ag", "2d", "1/3", "2/3", 0.0848], ["Ag", "2d", "1/3", "2/3", 0.3399], ["Au", "1a", 0, 0, 0], ["Au", "2c", 0, 0, 0.2554], ["Au", "2d", "1/3", "2/3", 0.5739], ["Au", "2d", "1/3", "2/3", 0.8312], ["Al", "1b", 0, 0, 0.5]], "relaxed_in": "r²SCAN", "starting_structure": "a calculated one from the Alexandria database"}, "ground_state": {"method": "r²SCAN", "program": "dft", "energy_above_hull_meV_per_atom": 53, "magnetic_order": "none"}, "notes_on_the_results": {"notes": ["The gradients are for atoms at rest. Vzz is the tensor's principal value of largest size, in 10²¹ V/m², and η its asymmetry. C_Q is the size of eQVzz/h, for ¹⁹⁷Au, which has spin 3/2 and Q = +547 mb (Stone, IAEA, INDC(NDS)-0833, 2021). A site's number counts its element's sites in the structure's order. None is given as a value, since a gradient at Au didn't settle.", "At Au1, Vzz = +7.02 along c and η = 0, so ¹⁹⁷Au has C_Q = 92.8 MHz and its NQR line at 46.4 MHz.", "The gradient at Au2 didn't settle, since its Vzz of about +3.62 changes by 0.93 on a coarser mesh of k-points.", "The gradient at Au3 didn't settle, since its Vzz of about −1.69 changes by 0.63 on a coarser mesh of k-points.", "At Au4, Vzz = +3.75 along c and η = 0, so ¹⁹⁷Au has C_Q = 49.7 MHz and its NQR line at 24.8 MHz.", "By Löwdin's projections, Au1's d orbitals hold 9.79 electrons, and dxy + dx²−y² − (dxz + dyz)/2 − dz² is 0.00, with z along the axis of Vzz; Au4's d orbitals hold 9.79 electrons, and dxy + dx²−y² − (dxz + dyz)/2 − dz² is 0.00, with z along the axis of Vzz. These counts move charge from anions to cations, so they compare only between sites with like neighbours, and to about 0.03 electron. A positive imbalance makes Vzz more positive, but uneven p orbitals, which aren't counted, often outweigh it.", "Vzz at other sites: Ag1 −4.03, Ag2 −3.55, Al −1.13.", "At another element's site that isn't called unsure, a coarser mesh of k-points may change the gradient by up to a quarter, or by 0.04 × 10²¹ V/m² where it is small."]}, "run_times": {"this_property": ["r²SCAN single point with electric field gradients (12 atoms, 1,089 k-points, 800 eV cutoff): 44 s on 16 vCPUs (AMD EPYC).", "r²SCAN single point with electric field gradients (12 atoms, 576 k-points, 800 eV cutoff): 2.5 min on 4 vCPUs (Intel Xeon).", "r²SCAN single point (12 atoms, 576 k-points): 76 s on 4 vCPUs (Intel Xeon).", "Together these used 27 vCPU-minutes."]}}